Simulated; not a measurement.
{"series": "The Σ73 (661)[1-10] symmetric tilt boundary in fcc crystals", "what_changes": "the crystal", "about": "These values are gathered from the members' own records, and the series may have further members that aren't given here. A pair of members is compared in the methods that have both. The methods disagree on it if two put it in opposite orders, each by more than any stated margin, and it's otherwise too close to tell if one is within that margin. Signs are counted likewise. A percentage is null where the mean size is within the margin. Agreement between methods doesn't show that they're right.", "quantities": [{"quantity": "the boundary's energy, in J/m²", "methods_and_checks": ["DFT at 0 K in the DFT code, on the lowest form that a search with potentials found, but for any that was set aside. r²SCAN relaxed it, and PBEsol and RPBE are single points, scaled to their own bulk volumes. The parted faces keep the boundary's repeat, with no larger reconstruction, and may keep part of the boundary. This sort missed its lab check, of clean boundaries in metals. The median of three of our higher-energy boundaries stood for a polycrystal. The energies were measured hot, and ours are at 0 K. Works of separation are unchecked."], "members": [{"member": "Al", "r²SCAN": 0.481, "PBEsol": 0.416, "RPBE": 0.367}, {"member": "Cu", "r²SCAN": 0.697, "PBEsol": 0.726, "RPBE": 0.56}], "agreement": {"margin": 0.02, "all methods": {"on_each_member's_sign": {"agree": 2, "disagree": 0}, "on_each_pair's_order": {"agree": 1, "disagree": 0}}, "PBEsol against r²SCAN": {"on_each_member's_sign": {"agree": 2, "disagree": 0}, "on_each_pair's_order": {"agree": 1, "disagree": 0}, "mean_difference": -0.018, "mean_absolute_difference_as_percent_of_the_mean_size": 8.0, "mean_absolute_difference_in_changes_between_members_as_percent_of_their_mean_size": 43.5}, "RPBE against r²SCAN": {"on_each_member's_sign": {"agree": 2, "disagree": 0}, "on_each_pair's_order": {"agree": 1, "disagree": 0}, "mean_difference": -0.125, "mean_absolute_difference_as_percent_of_the_mean_size": 21.3, "mean_absolute_difference_in_changes_between_members_as_percent_of_their_mean_size": 10.6}}}, {"quantity": "the work of separation, in J/m²", "methods_and_checks": ["DFT at 0 K in the DFT code, on the lowest form that a search with potentials found, but for any that was set aside. r²SCAN relaxed it, and PBEsol and RPBE are single points, scaled to their own bulk volumes. The parted faces keep the boundary's repeat, with no larger reconstruction, and may keep part of the boundary. This sort missed its lab check, of clean boundaries in metals. The median of three of our higher-energy boundaries stood for a polycrystal. The energies were measured hot, and ours are at 0 K. Works of separation are unchecked."], "members": [{"member": "Al", "r²SCAN": 1.74, "PBEsol": 1.89, "RPBE": 1.44}, {"member": "Cu", "r²SCAN": 3.02, "PBEsol": 3.18, "RPBE": 2.12}], "agreement": {"margin": 0.04, "all methods": {"on_each_member's_sign": {"agree": 2, "disagree": 0}, "on_each_pair's_order": {"agree": 1, "disagree": 0}}, "PBEsol against r²SCAN": {"on_each_member's_sign": {"agree": 2, "disagree": 0}, "on_each_pair's_order": {"agree": 1, "disagree": 0}, "mean_difference": 0.155, "mean_absolute_difference_as_percent_of_the_mean_size": 6.5, "mean_absolute_difference_in_changes_between_members_as_percent_of_their_mean_size": 0.8}, "RPBE against r²SCAN": {"on_each_member's_sign": {"agree": 2, "disagree": 0}, "on_each_pair's_order": {"agree": 1, "disagree": 0}, "mean_difference": -0.6, "mean_absolute_difference_as_percent_of_the_mean_size": 25.2, "mean_absolute_difference_in_changes_between_members_as_percent_of_their_mean_size": 46.9}}}, {"quantity": "the excess volume, in Å³/Å²", "methods_and_checks": ["DFT at 0 K in the DFT code, on the lowest form that a search with potentials found, but for any that was set aside. r²SCAN relaxed it, and PBEsol and RPBE are single points, scaled to their own bulk volumes. The parted faces keep the boundary's repeat, with no larger reconstruction, and may keep part of the boundary. This sort missed its lab check, of clean boundaries in metals. The median of three of our higher-energy boundaries stood for a polycrystal. The energies were measured hot, and ours are at 0 K. Works of separation are unchecked."], "members": [{"member": "Al", "r²SCAN": 0.34}, {"member": "Cu", "r²SCAN": 0.21}]}]}